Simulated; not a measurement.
{"formula": "NaRu(CO3)2", "space_group": "R-3", "property": "electric field gradients and quadrupole couplings", "method": {"name": "r²SCAN", "program": "dft", "known_error": "In our tests on 74 crystals, none a known magnet or with a U, 83 quadrupole couplings lay typically 10% from the measured ones, but small ones can be far off, and in four salts with nearly degenerate d orbitals Fe's Mössbauer splittings were mostly 1.6 to 3 times too large."}, "notes": ["The gradients are for atoms at rest. Vzz is the tensor's principal value of largest size. A coupling is the size of eQVzz/h, for the isotope's tabulated quadrupole moment Q (Stone, IAEA, INDC(NDS)-0833, 2021).", "The gradients are those of the magnetic state, whose order, uneven filling of the orbitals or slight distortion can give a site a gradient or an asymmetry that the structure's symmetry forbids. Where it makes a site's atoms differ, the largest is given. An NQR line leaves out the hyperfine field of that order, which would split it.", "The remaining notes are on the crystal's structure and ground state.", "r²SCAN can choose the wrong magnetic order, or give one to a crystal that really has none."], "caution": "Some of these results are doubtful; see the notes after them.", "values": {"sites": {"Na": {"Vzz_1e21_V_per_m2": -0.95, "asymmetry": 0.02, "Vzz_axis": "along c", "isotope": "23Na", "quadrupole_coupling_size_MHz": 2.38, "highest_NQR_line_MHz": 1.19}, "Ru": {"Vzz_1e21_V_per_m2": 19.7, "asymmetry": 0.11, "isotope": "101Ru", "quadrupole_coupling_size_MHz": 219, "highest_NQR_line_MHz": 65.6}, "C": {"Vzz_1e21_V_per_m2": 2.84, "asymmetry": 0.01}, "O": {"Vzz_1e21_V_per_m2": 12.5, "asymmetry": 0.88, "isotope": "17O", "quadrupole_coupling_size_MHz": 7.75, "highest_NQR_line_MHz": 2.09}}}, "structure": {"cell": {"a": 4.751, "c": 15.96}, "sites": [["Na", "3a", 0, 0, 0], ["Ru", "3b", 0, 0, 0.5], ["C", "6c", 0, 0, 0.2379], ["O", "18f", 0.0157, 0.2781, 0.2391]], "relaxed_in": "r²SCAN", "starting_structure": "a calculated one from the Alexandria database"}, "ground_state": {"method": "r²SCAN", "program": "dft", "energy_above_hull_meV_per_atom": 1, "magnetic_order": "antiferromagnetic"}, "notes_on_the_results": {"notes": ["Where the asymmetry is near 1, Vzz's sign and axis say little.", "The remaining notes are on the crystal's structure and ground state.", "Without a U, the gap in r²SCAN of a compound with moments on an open d shell can be several times too narrow.", "The ground state leaves out spin–orbit coupling, which is strong on Ru, and can change or remove the moments, and with them the order and any gap."]}, "run_times": {"this_property": ["r²SCAN single point with electric field gradients (20 atoms, 216 k-points, spin-polarised): 45 s on 16 vCPUs (Intel Xeon)."]}}